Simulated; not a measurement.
{"formula": "TaNbO5", "space_group": "P2_1/c", "property": "surface energy and band edges", "of": {"face": "(3 0 -2)", "termination": "half a plane of O, with half a plane of O at 0.10 Å and NbO at 0.25 Å beneath it as cut"}, "method": {"name": "r²SCAN on a slab", "program": "dft", "known_error": "In our r²SCAN tests on ten faces, ionisation energies were 0.8 eV too low on average and up to 1.7 (MgO and ZnO), and seven faces' affinities 0.4 eV off on average and up to 1.2; the surface energy is untested."}, "notes": ["The band edges are the crystal's own, and leave out the face's states in the gap.", "The cut isn't flat, but goes round some atoms.", "The cut breaks 7.5 Nb–O (1.89 to 2.07 Å) and 1.9 Ta–O (1.86 Å) bonds per nm², for the two new faces together.", "The slab is bare and stoichiometric. A learned potential (PET-OMat) chose its cut and starting positions, from which r²SCAN relaxed it, with its middle held. A reconstruction may have been missed.", "The values leave out spin–orbit coupling.", "The remaining notes are on the crystal's structure and ground state.", "Another structure of this formula, one from our own calculations in space group P-1, lies 86 meV per atom below the crystal.", "In a wide-gap oxide of Ti, V, Nb, Ta, Mo or W, the gap in r²SCAN is typically 0 to 15% below the measured edge of absorption, by our tests."], "caution": "Some of these results are doubtful; see the notes after them.", "structure": {"cell": {"a": 14.183, "b": 5.681, "c": 14.202, "beta": 120.06}, "sites": [["Ta", "4e", 0.1554, 0.2386, 0.0942], ["Ta", "4e", 0.3451, 0.7371, 0.939], ["Nb", "4e", 0.0554, 0.7433, 0.2032], ["Nb", "4e", 0.4451, 0.2425, 0.1478], ["O", "4e", 0.0054, 0.0227, 0.2433], ["O", "4e", 0.0767, 0.2439, 0.4438], ["O", "4e", 0.116, 0.0175, 0.6518], ["O", "4e", 0.1247, 0.5392, 0.6378], ["O", "4e", 0.1962, 0.7527, 0.3404], ["O", "4e", 0.3037, 0.2442, 0.6427], ["O", "4e", 0.383, 0.5199, 0.5362], ["O", "4e", 0.379, 0.0417, 0.5128], ["O", "4e", 0.422, 0.7368, 0.3658], ["O", "4e", 0.4955, 0.521, 0.2378]], "relaxed_in": "r²SCAN", "starting_structure": "a calculated one from the Materials Project", "slab": {"atoms": 280, "thickness_A": 23.2, "surface_cell": {"a": 5.68, "b": 37.54, "gamma": 90.0}}}, "values": {"surface_energy_J_per_m2": 0.6, "ionisation_energy_eV": 8.32, "electron_affinity_eV": 5.19, "gap_at_face_eV": 2.31, "filled_surface_states_above_valence_top_eV": 0.71, "empty_surface_states_below_conduction_bottom_eV": 0.11, "tensile_surface_stress_averaged_over_directions_N_per_m": 0.7, "outer_atoms_move_out_from_slab_middle_A": {"O": 1.06}}, "ground_state": {"method": "r²SCAN", "program": "dft", "energy_above_hull_meV_per_atom": 89, "magnetic_order": "none"}, "notes_on_the_results": {"notes": ["Relaxing forms new Ta–O bonds of 2.02 Å in place of severed ones.", "It moves O atoms by up to 2.4 Å, so the values are of a face that has rearranged, and may no longer end as it was cut.", "The gap at the face isn't converged with thickness: a thinner slab's is at most 2.00 eV.", "A calculation of the band edges in HSE06 failed.", "The surface stress isn't converged with thickness: a thinner slab gives 0.4 N/m."]}, "run_times": {"this_property": ["The learned potential PET-OMat, first guess at the structure, which DFT may not use (56 atoms): 22 s on 4 vCPUs (AMD EPYC).", "The learned potential PET-OMat, screening and relaxations of candidate slabs, 6 runs: from 10 s (at most 128 atoms) to 12 min (at most 128 atoms, 10 faces) on 16 vCPUs, summing to 38 min.", "r²SCAN relaxation in a fixed cell, 5 runs (cell with vacuum): from 38 s (56 atoms, 6 k-points, 8 steps) to 6.5 min (280 atoms, 3 k-points, 12 steps) on 16 vCPUs (AMD EPYC), summing to 13 min.", "r²SCAN single point, 9 runs: from 12 s (56 atoms, 16 k-points) to 6.3 min (280 atoms, 4 k-points, cell with vacuum) on 16 vCPUs, summing to 12 min.", "r²SCAN single point (56 atoms, 3 k-points, cell with vacuum): 26 s on 4 vCPUs (AMD EPYC).", "r²SCAN single point with band energies, 4 runs: from 8 s (56 atoms, 8 k-points, bands at 1 k-point) to 16 min (280 atoms, 4 k-points, bands at 13 k-points, cell with vacuum) on 16 vCPUs, summing to 19 min.", "HSE06 single point (56 atoms, 8 k-points): 27 s on 32 vCPUs (AMD EPYC).", "HSE06 single point (56 atoms, 3 k-points, cell with vacuum): 72 s on 16 vCPUs (AMD EPYC).", "HSE06 single point, out of memory (168 atoms, 3 k-points, cell with vacuum): 82 s on 16 vCPUs (AMD EPYC).", "Together these used 23 vCPU-hours.", "These runs were for 3 cuts of its faces together."]}}